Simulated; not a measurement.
{"formula": "InGeSbO6", "space_group": "P4_2nm", "property": "Pockels effect", "method": {"name": "r²SCAN perturbation theory for χ⁽²⁾, the Raman tensors, the Born charges and the vibrations at Γ, in a clamped cell at 0 K and at low optical frequency", "program": "The DFT code, with our own scripts for combining those by Veithen, Gonze and Ghosez's formula", "known_error": "In our tests on ten bulk crystals with gaps over 1.5 eV in r²SCAN, a main entry was typically 16% from the measured one and 0.6 to 1.3 times it, but three or four times off against films of AlN and GaN, and other entries were rougher."}, "notes": ["r is in Voigt's notation, with x, y and z along a, b and c. Symmetry gives the entries that aren't listed, and all change sign in the inverted crystal.", "Each largest value is over all polarisations of the light and directions of the field. The field's sense, which isn't given, is the one that makes r positive, and its parts' signs follow that.", "A field E changes the refractive index n by −n³rE/2.", "The values leave out spin–orbit coupling.", "The remaining notes are on the crystal's structure and ground state.", "The gap of an oxide of Zn, Cd, In or tetravalent Sn in r²SCAN is often half the real one."], "values": {"largest_r_pm_per_V": 0.22, "largest_n3r_pm_per_V": 2.04, "largest_n3r_over_the_permittivity_along_the_field_pm_per_V": 0.2, "of_the_largest_r": {"light_polarised": "along c", "field": "along c", "electrons_part_pm_per_V": 0.17, "ions_part_pm_per_V": 0.05, "clamped_permittivity_along_the_field": 10.4, "vibrations_that_give_most": [{"frequency_cm-1": 454, "part_pm_per_V": 0.05, "kinetic_energy": "75% on O and 14% on Sb"}, {"frequency_cm-1": 573, "part_pm_per_V": 0.03, "kinetic_energy": "100% on O"}, {"frequency_cm-1": 754, "part_pm_per_V": 0.03, "kinetic_energy": "99% on O"}]}, "r_pm_per_V": {"r33": 0.22, "r13": -0.2, "r51": -0.15}, "electrons_parts_pm_per_V": {"r33": 0.17, "r13": -0.12, "r51": -0.11}, "ions_parts_pm_per_V": {"r33": 0.05, "r13": -0.08, "r51": -0.04}, "refractive_indices_for_light_polarised": {"across c": 2.022, "along c": 2.099}}, "structure": {"cell": {"a": 4.662, "c": 9.251}, "sites": [["In", "2a", 0, 0, 0], ["Ge", "2a", 0, 0, 0.332], ["Sb", "2a", 0, 0, 0.667], ["O", "4c", 0.1801, 0.1801, 0.4937], ["O", "4c", 0.1976, 0.1976, 0.1817], ["O", "4c", 0.2089, 0.2089, 0.8224]], "relaxed_in": "r²SCAN", "starting_structure": "a calculated one from the Alexandria database"}, "ground_state": {"method": "r²SCAN", "program": "dft", "energy_above_hull_meV_per_atom": 46, "magnetic_order": "none"}, "notes_on_the_results": {"notes": ["The electrons' response keeps r²SCAN's own gap, which is about 1.5 eV on its k-mesh, though a mesh can miss the band edges. The cell is clamped, as above its acoustic resonances, so the part that a piezoelectric strain adds is left out.", "The product n³r is largest for about the same light and field as r.", "The ratio of n³r to the clamped permittivity along the field is largest for about the same light and field as r."]}, "run_times": {"this_property": ["r²SCAN DFPT Raman tensors and χ⁽²⁾ with their ground state (18 atoms, 75 k-points, 256-point k-mesh for the density and further k-points of its own for the field's response): 6.5 min on 16 vCPUs (Intel Xeon).", "r²SCAN DFPT Γ-point phonons, permittivity and Born charges with their ground state (18 atoms, 64 k-points, further k-points of its own for the field's response): 68 s on 16 vCPUs (Intel Xeon).", "Together these used 2.0 vCPU-hours."]}}